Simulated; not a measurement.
{"fragment": "SiHOC(CH3)(CHC(CH3)(O))", "formula": "SiC5H8O2", "face": "Rh(111)", "about": "Part of a network of reactions for the thermal atomic layer deposition of Rh on itself. The slab was cut from the crystal at rev-vdW-DF2's lattice (a = 3.811 Å), and is 6.6 Å thick, with its lowest 50% of atoms held. In rev-vdW-DF2's tests of this slab with Cl, CO and an adatom, a finer k-mesh than the energies' moved an energy of adsorption by up to 0.01 eV (0.6%), a wider cell (where the site was the same) by 0.04 eV (2.1%), and more held layers by 0.06 eV (3.0%), where the percentages are of those energies' mean size. The clean slab has no moment in rev-vdW-DF2, but r²SCAN+rVV10 has a magnetic state that is 3 meV an atom lower, which isn't used.", "method": "Plane-wave PAW DFT. rev-vdW-DF2 made the structures and vibrations, from starts that learned potentials proposed, and r²SCAN+rVV10, optB88-vdW and RPBE are single points on those structures. optB88-vdW is close kin to rev-vdW-DF2, so their agreement shows little, and RPBE has no dispersion, so it binds large fragments too weakly. A star marks what is adsorbed. Each fragment is alone in its cell on a clean face, where a film that grows is crowded and rough. Energies are electronic, with no zero-point energy unless they say so. The slab is Rh64, with its lowest 32 atoms held, in a cell of 1.01 nm² by 25 Å, with a dipole correction. Its k-mesh is 2×2 shifted for structures and 3×3 shifted for energies, which are extrapolated from a Gaussian smearing of 0.2 eV. Each energy had a search for lower electronic states. rev-vdW-DF2's also tested for a magnet, and the other methods have spin only where it found one. Free molecules and solids were relaxed in rev-vdW-DF2 too, in cells and meshes of their own, and each method has one cutoff for them and the slab. Atoms count as bonded within 1.22 times the sum of their covalent radii plus 0.1 Å, and hollows of different stacking aren't told apart. Wavenumbers are with the slab held still, so by the reduced mass the stretch of a bond to one of its atoms is too low, by up to about half where that atom is much the lighter.", "search": "The learned potential PET-MAD relaxed 64 starts, which were made by docking it at random sites. It then tried 32 changes to the lowest. Another learned potential relaxed 96 more starts. DFT relaxed 5 of the proposed structures.", "known_errors": ["Against 9 binding energies of H, O and small molecules on Ru, Rh and Ir, derived from measurements, the mean absolute error was 0.33 eV (29% of the mean size) in rev-vdW-DF2, 0.49 (43%) in r²SCAN+rVV10, 0.33 (29%) in optB88-vdW and 0.29 (25%) in RPBE. In rev-vdW-DF2, all of them were too strong. RPBE's error is mostly that of NH₃ and two alkanes, which it binds too weakly or not at all. In rev-vdW-DF2, 7 differences between them of over 0.2 eV (0.61 on average) were 25% off, and 100% had the right sign. So rev-vdW-DF2 missed our pass mark (0.2 eV and 25%, with differences under 50% off and 85% right in sign). Trends between faces are barely tested. No measured case had a halogen, a precursor or a large ligand, or was on Mo or a compound.", "A random 75 early fragments were searched again, about three times as hard and from another seed. In rev-vdW-DF2 that found a state over 0.1 eV lower (3% of a mean formation energy) in 6 of them, by at most 0.8 eV. The larger ones among them had had about 50 to 65 starts on PET-MAD, where later ones have 112."], "first_starts_that_became_something_else_on_PET-MAD": {"cyclo[C(CH3)(CHC(CH3)(O))OSiH]*": 7, "SiOC(CH3)(CHC(CH3)(O))* + H*": 6, "cyclo[C(CH3)CHC(CH3)OSiHO]*": 6, "cyclo[C(CH3)(CHC(CH3)(O))OSi]* + H*": 5, "others": 1}, "formation_energy_eV": {"reaction": "5 CH4(g) + 2 H2O(g) + SiH4(g) → SiHOC(CH3)(CHC(CH3)(O))* + 10 H2(g)", "rev-vdW-DF2": 1.93, "r²SCAN+rVV10": 2.1, "optB88-vdW": 1.92, "RPBE": 5.07, "range": "3.15 eV, 114% of their mean size (0.18 eV without RPBE)", "signs": "agree"}, "in_rev-vdW-DF2": {"bonded": "C to 1 Rh (×2); O to 2 Rh; C to 2 Rh; Si to 4 Rh", "bonds_to_the_slab_Å": {"C5–Rh(s)": [2.11], "O6–Rh(s)": [2.15, 2.28], "C7–Rh(s)": [2.3, 2.54], "C9–Rh(s)": [2.16], "Si15–Rh(s)": [2.31, 2.33, 2.97, 2.98]}, "own_bonds_Å": {"C1–C5": 1.51, "C5–O6": 1.37, "C5–C7": 1.47, "C7–C9": 1.44, "C9–C10": 1.51, "C9–O14": 1.4, "O14–Si15": 1.69, "Si15–H16": 1.5}, "bader_charge_e": 0.23, "bader_charges_e": {"C1": 0.03, "C5": 0.5, "O6": -0.97, "C7": -0.09, "C9": 0.45, "C10": 0.02, "O14": -1.31, "Si15": 2.01}, "work_function_eV": {"clean": 5.43, "with_it": 4.78}, "d_band_centre_of_the_bonded_atoms_when_clean_eV": -1.77, "largest_move_of_a_slab_atom_Å": 0.24, "wavenumbers_cm-1": "66 98 121 156 190 203 219 221 233 252 279 303 321 366 412 453 466 507 544 590 716 763 789 852 886 948 977 984 994 1072 1140 1189 1255 1340 1342 1358 1390 1402 1415 1421 2090 2849 2905 2934 2962 3016 3026 3050", "poses_and_their_eV_above_it_on_the_structures_mesh": [["C to 1 Rh (×2); O to 2 Rh; C to 2 Rh; Si to 4 Rh", 0.0], ["C to 1 Rh (×3); O to 2 Rh; Si to 4 Rh", 0.01], ["C to 1 Rh (×2); O to 1 Rh; C to 2 Rh; H to 1 Rh; Si to 4 Rh", 0.09], ["O to 1 Rh; C to 1 Rh (×2); Si to 3 Rh", 0.22], ["C to 1 Rh (×3); O to 1 Rh; Si to 4 Rh; H to 1 Rh", 0.22]], "structure_Å": "C1 0.00 0.00 2.95; H2 -0.83 0.63 2.60; H3 0.91 0.61 3.01; H4 -0.25 -0.36 3.96; C5 0.19 -1.18 2.03; O6 -0.97 -1.87 1.76; C7 1.47 -1.91 2.14; H8 2.30 -1.28 2.47; C9 1.69 -3.32 2.36; C10 0.63 -4.27 2.86; H11 -0.39 -3.96 2.60; H12 0.73 -4.32 3.96; H13 0.81 -5.29 2.48; O14 2.92 -3.65 2.93; Si15 4.13 -4.26 1.92; H16 5.10 -4.71 2.97; Rh(s) 0.70 -0.70 0.05; Rh(s) -0.72 -3.10 0.01; Rh(s) -2.03 -0.77 0.07; Rh(s) 1.98 -3.09 0.23; Rh(s) 3.37 -5.45 0.07; Rh(s) 6.09 -5.42 0.02; Rh(s) 4.74 -3.05 0.05"}, "run_times": ["a search for a fragment's poses with the learned potential PET-MAD (80 atoms): 376 s on 16 vCPUs (AMD EPYC).", "relaxations with a learned potential, and not DFT (80 atoms): 24 s on one shared H100.", "rev-vdW-DF2 relaxation of a slab, 6 runs (64 to 80 atoms): 27 to 120 s each on 16 vCPUs (AMD EPYC).", "rev-vdW-DF2 single point on a slab, with a search for lower electronic states, 4 runs (64 to 80 atoms): 18 to 309 s each on 16 vCPUs (AMD EPYC).", "r²SCAN+rVV10 single point on a slab, with a search for lower electronic states, 2 runs (64 to 80 atoms): 101 to 135 s each on 16 vCPUs (AMD EPYC).", "optB88-vdW single point on a slab, with a search for lower electronic states, 2 runs (64 to 80 atoms): 40 to 52 s each on 16 vCPUs (AMD EPYC).", "RPBE single point on a slab, with a search for lower electronic states, 2 runs (64 to 80 atoms): 29 to 42 s each on 16 vCPUs (AMD EPYC).", "rev-vdW-DF2 force constants of an adsorbate by finite differences in the DFT code, 3 runs (80 atoms): 414 to 425 s each on 16 vCPUs (AMD EPYC)."]}